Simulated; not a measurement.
{"formula": "La2MgCo", "space_group": "P4/mmm", "property": "Bader charges", "method": {"name": "r²SCAN, with Bader's analysis of the density", "program": "our DFT code", "known_error": "In our tests on over 100 crystals, our DFT code's and VASP's mean charges of an element differed by 0.01 e in the median, and by about 0.3 e at most, in perchlorates, where our DFT code's match a calculation with all the electrons."}, "notes": ["A Bader charge is not an oxidation state: in a salt it's usually smaller, and in an alloy it also counts how the atoms share the space.", "Our own script averages the atoms' charges, and gives any maximum of the density on a bond between two like atoms of a non-metal or metalloid to those atoms.", "Electrons between the atoms, as in an electride, count as an atom's unless the density has a maximum there.", "The remaining notes are on the crystal's structure and ground state.", "r²SCAN puts the magnetic metals Cr, Fe and Co too low in energy beside many of their compounds, so one that has been made can seem unstable, most of all where that element is among its competing phases.", "r²SCAN can give a metal moments that are too large, or that the real one lacks, and can choose the wrong order."], "structure": {"cell": {"a": 3.598, "c": 8.467}, "sites": [["La", "2g", 0, 0, 0.2965], ["Mg", "1c", 0.5, 0.5, 0], ["Co", "1d", 0.5, 0.5, 0.5]], "relaxed_in": "r²SCAN", "starting_structure": "a calculated one from the Alexandria database"}, "values": {"mean_charges_e": {"La": 0.89, "Mg": -0.42, "Co": -1.37}, "mean_basin_volumes_Å3": {"La": 27.3, "Mg": 30.4, "Co": 24.6}}, "ground_state": {"method": "r²SCAN", "program": "our DFT code", "energy_above_hull_meV_per_atom": 53, "magnetic_order": "ferromagnetic"}, "run_times": {"this_property": ["Our DFT code, r²SCAN single point with Bader charges (4 atoms, 1,936 k-points, spin-polarised): 2.1 min on 4 vCPUs (Intel Xeon)."]}}